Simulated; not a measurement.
{"material": "amorphous SiO₂/largely crystalline HfO₂ with an oxide layer of 75% Ce and 25% Nb", "family": "dipole layers between amorphous silica and largely crystalline hafnia", "design": {"dopant": "Nb", "codopant": "Ce", "share": 75}, "added_cations_1e14_per_cm2": {"Ce": 5.44, "Nb": 1.81}, "method": "Learned potentials made this structure. NEP89 quenched the two films, and PET-MAD relaxed them, and then, with every mass set to 25 u, melted the middle of the stack at 5000 K, held it at 3200 K for 4.5 ps, cooled it to 1400 K in 9 ps and then to 100 K, and relaxed it. r²SCAN at 500 eV (PAW, Γ point, dipole correction) then relaxed it for up to 12 steps, towards 0.12 eV/Å. Atoms tagged 0 stayed where the potentials put them, and those tagged 2 moved as one body. The undoped stacks' and crystalline oxides' values were calculated beforehand in the DFT code, with the same PAW files. A threshold shift is the vacuum step of a blank, which is the same stack with a layer of HfO₂, less this stack's.", "check_against_measurements": "This method missed its check: for six elements, differences between mean shifts were 0.32 V off, where 0.25 was allowed and predicting no change gives 0.44. That supports a large change's direction, and not its size. The other quantities are unchecked. No measured shift was compared for Ce. No measured shift was compared for Nb.", "limits": "There is no silicon channel, gate metal or fixed charge, and the layer was put at the interface by hand. The potentials have no explicit long-range electrostatics. PET-MAD's energies favour large dipoles more than r²SCAN's do, so it probably exaggerates differences between layers. The slab's free faces can set its gap. The melt's height is fixed by an assumed volume for each oxide, which the added thickness mostly repeats.", "note": "This is one small glass. Its step scatters from glass to glass by 0.6 to 1.2 V, depending on the layer, so only the mean of many is a prediction. A state's shares are as the DFT code divides it among the atoms, and another division would give other shares.", "zero_of_the_shifts": "The blank only adds HfO₂ to HfO₂, which should shift nothing, yet its vacuum step lies 0.26 ± 0.05 V from that of the stack with no layer, for an unknown cause. So the zero of these shifts is unsure by about that much, and those from the blank were mostly more negative than the measured ones.", "threshold_shift_of_all_cells_V": {"mean": -0.548, "standard_error": 0.058, "cells": 121, "mean_from_the_stack_with_no_layer": -0.285}, "left_out_of_the_mean_because": "the gap was under 0.2 eV", "r2SCAN": {"vacuum_step_hafnia_less_silica_eV": -2.929, "slab_gap_eV": 0.174, "highest_filled_state_shares": {"Si": 0.04, "O": 0.95, "Hf": 0.0, "Ce": 0.0, "Nb": 0.0}, "lowest_empty_state_shares": {"Si": 0.0, "O": 0.04, "Hf": 0.0, "Ce": 0.95, "Nb": 0.0}, "threshold_shift_V": 1.402, "largest_force_left_eV_per_angstrom": 0.078, "dopants": {"Ce": {"effective_coordination_number": 4.95, "oxygen_bond_angstrom": 2.225, "share_of_its_oxygens_on_Si": 0.28, "share_of_its_oxygens_on_Hf": 0.56}, "Nb": {"effective_coordination_number": 4.81, "oxygen_bond_angstrom": 1.934, "share_of_its_oxygens_on_Si": 0.0, "share_of_its_oxygens_on_Hf": 0.6}}, "Si_O_Si_bridges": 44, "oxygens_on_one_Si": 9, "O_O_bonds": 0}, "structure_from_the_learned_potentials": {"cell_angstrom": [10.5, 10.5, 30.0], "elements": "Si O O O O O O O O O Si O Si O O Si Si Si O O O O Si O O O O O Si O O Si O O O Si Si O O O O O O O O Si O Si O O Si Si Si O Si Si Si Si O O Si O O Si O O O Si O O Si O O O Hf Hf Hf O O Hf Hf O O O O Hf O O O Hf O O Hf O O O Hf O O Hf Hf Hf O Hf O O O O Hf O Hf O O O Hf Hf O O O O Hf O Hf O Hf O O O O Hf O O O O O O O Hf O O O O Hf Hf O O Ce Ce O O Nb O O O Nb Ce O O Ce O O Ce O O O O O Ce O", "tags": "1011111110001011000010010010010011111100010010001011111110001100110001112112111111112222111212121212212112212222211121222121221212221121112112221111111111111111111111111", "positions_angstrom": [[5.868, 6.447, 12.443], [1.604, 3.578, 8.767], [8.774, 1.787, 9.8], [8.652, 3.574, 11.796], [7.235, 5.628, 12.607], [8.226, 9.746, 10.034], [4.033, 1.826, 12.229], [5.096, 5.954, 11.154], [5.007, 10.184, 10.862], [5.848, 6.997, 9.13], [1.526, 3.075, 7.234], [8.261, 9.441, 5.503], [8.182, 2.121, 11.283], [1.726, 1.472, 7.169], [9.712, 6.174, 11.972], [10.054, 6.567, 10.408], [8.939, 3.014, 6.149], [4.393, 4.19, 7.176], [9.164, 0.213, 7.626], [5.529, 4.785, 6.118], [2.551, 9.921, 10.226], [5.599, 0.946, 6.332], [9.341, 0.075, 6.008], [2.634, 8.252, 14.486], [7.541, 5.536, 7.687], [2.897, 3.779, 6.571], [4.23, 5.139, 15.922], [0.413, 10.182, 5.747], [8.28, 0.438, 8.947], [9.85, 2.172, 14.785], [4.138, 5.215, 8.409], [7.196, 8.347, 6.135], [0.299, 5.22, 9.969], [6.144, 8.025, 12.811], [0.161, 10.347, 10.36], [9.33, 10.045, 11.211], [1.184, 9.302, 9.622], [4.826, 6.111, 13.694], [1.435, 9.415, 7.987], [3.192, 10.084, 6.098], [8.231, 4.339, 5.446], [8.818, 0.83, 12.14], [5.116, 2.912, 7.872], [6.744, 0.899, 8.661], [8.594, 6.771, 9.722], [7.1, 5.345, 6.128], [7.702, 2.66, 7.173], [7.386, 6.855, 8.631], [3.768, 7.876, 9.717], [7.171, 6.848, 5.448], [1.759, 4.499, 10.095], [4.339, 6.301, 9.697], [0.691, 1.254, 14.622], [6.558, 1.922, 11.376], [4.038, 9.458, 9.757], [8.728, 5.029, 12.57], [5.35, 0.917, 11.852], [1.708, 10.411, 6.73], [7.702, 8.119, 7.665], [9.097, 1.572, 5.357], [4.46, 4.674, 14.379], [1.98, 3.431, 11.347], [4.488, 10.1, 8.327], [6.295, 1.896, 7.47], [0.53, 7.853, 10.054], [1.591, 1.763, 13.342], [5.653, 8.899, 6.153], [4.717, 10.113, 6.718], [10.487, 3.394, 6.66], [5.715, 3.651, 14.298], [2.692, 2.725, 12.617], [2.833, 5.659, 10.289], [4.711, 5.909, 24.642], [3.259, 4.158, 18.546], [7.249, 4.166, 20.469], [6.15, 9.412, 23.116], [3.022, 0.474, 16.828], [9.634, 2.216, 17.533], [3.579, 2.507, 20.495], [7.606, 0.823, 20.497], [2.702, 7.502, 20.544], [4.403, 9.307, 16.866], [7.483, 0.038, 15.508], [6.415, 5.977, 21.019], [2.27, 5.911, 24.591], [0.9, 2.411, 23.11], [9.962, 9.411, 24.642], [5.035, 0.662, 22.824], [8.726, 5.592, 20.099], [3.26, 5.854, 17.423], [6.823, 0.641, 18.608], [10.284, 7.661, 22.828], [4.707, 2.684, 18.767], [5.036, 7.66, 22.829], [1.628, 9.418, 17.264], [10.286, 4.162, 22.826], [8.334, 0.678, 17.228], [2.27, 2.412, 24.584], [6.769, 9.386, 20.821], [8.816, 4.16, 24.219], [6.153, 2.411, 23.121], [10.409, 2.274, 19.375], [9.962, 5.91, 24.642], [7.68, 7.5, 20.466], [1.232, 9.482, 20.883], [5.036, 4.16, 22.828], [2.311, 0.659, 22.629], [1.034, 5.943, 21.016], [0.901, 5.912, 23.116], [2.27, 9.415, 24.589], [3.564, 4.159, 24.217], [7.521, 2.414, 24.598], [7.564, 4.156, 22.635], [9.368, 0.379, 19.582], [2.368, 4.211, 20.512], [0.292, 9.416, 18.92], [7.563, 0.666, 22.635], [3.937, 0.336, 15.002], [7.562, 7.661, 22.634], [4.711, 9.41, 24.64], [3.564, 0.659, 24.214], [8.707, 2.695, 20.344], [6.15, 5.91, 23.118], [3.949, 7.285, 18.686], [3.565, 7.659, 24.218], [7.52, 9.414, 24.589], [3.554, 5.756, 20.785], [2.314, 4.162, 22.63], [7.092, 7.692, 18.498], [8.815, 7.66, 24.218], [9.964, 2.41, 24.639], [10.284, 0.66, 22.824], [3.79, 9.263, 20.567], [1.583, 1.484, 15.963], [4.711, 2.408, 24.643], [1.119, 2.409, 21.027], [3.952, 0.617, 18.823], [2.67, 0.574, 20.522], [7.521, 5.912, 24.591], [6.21, 3.929, 18.841], [9.541, 7.967, 19.919], [2.313, 7.66, 22.634], [0.9, 9.411, 23.114], [8.816, 0.66, 24.219], [7.373, 2.409, 16.348], [9.663, 6.409, 17.572], [5.72, 1.697, 15.081], [4.545, 8.71, 14.503], [1.312, 7.468, 19.023], [1.356, 0.812, 18.965], [10.369, 6.127, 19.255], [9.268, 8.841, 12.268], [6.506, 8.029, 15.645], [6.273, 2.323, 20.969], [7.852, 7.21, 16.654], [0.741, 8.233, 15.659], [7.471, 5.492, 16.399], [9.212, 4.774, 14.092], [5.176, 9.124, 18.741], [3.208, 3.88, 13.688], [5.937, 0.229, 13.245], [8.976, 3.771, 15.863], [9.056, 7.733, 15.181], [9.404, 9.423, 17.38], [0.219, 10.172, 14.584], [4.403, 2.111, 16.868], [0.618, 4.282, 19.12], [7.93, 9.221, 13.858], [1.692, 6.42, 16.488]]}, "structure_after_r2SCAN": {"cell_angstrom": [10.5, 10.5, 30.0], "elements": "Si O O O O O O O O O Si O Si O O Si Si Si O O O O Si O O O O O Si O O Si O O O Si Si O O O O O O O O Si O Si O O Si Si Si O Si Si Si Si O O Si O O Si O O O Si O O Si O O O Hf Hf Hf O O Hf Hf O O O O Hf O O O Hf O O Hf O O O Hf O O Hf Hf Hf O Hf O O O O Hf O Hf O O O Hf Hf O O O O Hf O Hf O Hf O O O O Hf O O O O O O O Hf O O O O Hf Hf O O Ce Ce O O Nb O O O Nb Ce O O Ce O O Ce O O O O O Ce O", "tags": "1011111110001011000010010010010011111100010010001011111110001100110001112112111111112222111212121212212112212222211121222121221212221121112112221111111111111111111111111", "positions_angstrom": [[5.834, 6.334, 12.424], [1.604, 3.578, 8.767], [8.765, 1.787, 9.811], [8.583, 3.568, 11.812], [7.241, 5.633, 12.761], [8.238, 9.744, 10.039], [3.997, 1.793, 12.229], [5.199, 5.787, 11.092], [5.001, 10.17, 10.832], [5.848, 6.997, 9.13], [1.526, 3.075, 7.234], [8.261, 9.441, 5.503], [8.145, 2.111, 11.276], [1.726, 1.472, 7.169], [9.68, 6.154, 11.964], [10.044, 6.562, 10.399], [8.939, 3.014, 6.149], [4.393, 4.19, 7.176], [9.164, 0.213, 7.626], [5.529, 4.785, 6.118], [2.551, 9.88, 10.231], [5.599, 0.946, 6.332], [9.341, 0.075, 6.008], [2.488, 8.009, 14.418], [7.541, 5.536, 7.687], [2.897, 3.779, 6.571], [4.087, 5.086, 15.864], [0.413, 10.182, 5.747], [8.28, 0.438, 8.947], [9.755, 2.022, 14.698], [4.138, 5.215, 8.409], [7.196, 8.347, 6.135], [0.314, 5.227, 9.982], [6.021, 7.944, 12.739], [0.177, 10.349, 10.4], [9.331, 10.052, 11.216], [1.173, 9.302, 9.615], [4.721, 6.011, 13.615], [1.435, 9.415, 7.987], [3.192, 10.084, 6.098], [8.231, 4.339, 5.446], [8.773, 0.818, 12.142], [5.116, 2.912, 7.872], [6.744, 0.899, 8.661], [8.583, 6.764, 9.732], [7.1, 5.345, 6.128], [7.702, 2.66, 7.173], [7.386, 6.855, 8.631], [3.791, 7.839, 9.791], [7.171, 6.848, 5.448], [1.764, 4.488, 10.093], [4.366, 6.261, 9.694], [0.634, 1.157, 14.555], [6.519, 1.917, 11.379], [4.033, 9.425, 9.736], [8.722, 5.008, 12.591], [5.312, 0.9, 11.81], [1.708, 10.411, 6.73], [7.702, 8.119, 7.665], [9.097, 1.572, 5.357], [4.346, 4.593, 14.336], [1.93, 3.386, 11.329], [4.488, 10.1, 8.327], [6.295, 1.896, 7.47], [0.51, 7.858, 10.062], [1.532, 1.666, 13.284], [5.653, 8.899, 6.153], [4.717, 10.113, 6.718], [10.487, 3.394, 6.66], [5.591, 3.561, 14.264], [2.62, 2.658, 12.581], [2.868, 5.61, 10.332], [4.537, 5.684, 24.535], [3.098, 3.981, 18.452], [7.088, 3.949, 20.37], [5.976, 9.188, 23.008], [2.866, 0.299, 16.758], [9.493, 2.005, 17.448], [3.403, 2.314, 20.408], [7.443, 0.602, 20.391], [2.51, 7.319, 20.437], [4.217, 9.133, 16.757], [7.253, -0.162, 15.449], [6.238, 5.753, 20.913], [2.096, 5.686, 24.484], [0.726, 2.187, 23.003], [9.788, 9.186, 24.535], [4.861, 0.437, 22.717], [8.554, 5.374, 20.013], [3.03, 5.696, 17.341], [6.678, 0.415, 18.497], [10.11, 7.437, 22.72], [4.54, 2.509, 18.694], [4.862, 7.436, 22.722], [1.47, 9.233, 17.15], [10.112, 3.937, 22.719], [8.166, 0.503, 17.111], [2.096, 2.187, 24.476], [6.585, 9.161, 20.706], [8.642, 3.935, 24.112], [5.979, 2.186, 23.013], [10.241, 2.054, 19.292], [9.788, 5.686, 24.535], [7.509, 7.271, 20.36], [1.075, 9.249, 20.769], [4.862, 3.935, 22.721], [2.137, 0.434, 22.521], [0.843, 5.733, 20.903], [0.727, 5.687, 23.009], [2.096, 9.19, 24.482], [3.389, 3.934, 24.109], [7.347, 2.189, 24.491], [7.39, 3.932, 22.528], [9.225, 0.164, 19.534], [2.188, 4.014, 20.404], [0.122, 9.21, 18.808], [7.389, 0.442, 22.528], [3.774, 0.164, 14.91], [7.388, 7.436, 22.527], [4.537, 9.186, 24.532], [3.39, 0.435, 24.107], [8.531, 2.472, 20.246], [5.976, 5.685, 23.011], [3.754, 7.121, 18.584], [3.391, 7.435, 24.11], [7.346, 9.19, 24.482], [3.357, 5.568, 20.684], [2.139, 3.938, 22.522], [6.902, 7.484, 18.402], [8.641, 7.436, 24.111], [9.79, 2.185, 24.532], [10.11, 0.436, 22.717], [3.63, 9.066, 20.47], [1.491, 1.417, 15.916], [4.537, 2.184, 24.535], [0.952, 2.191, 20.928], [3.801, 0.428, 18.735], [2.508, 0.376, 20.42], [7.347, 5.687, 24.484], [6.078, 3.709, 18.726], [9.368, 7.748, 19.805], [2.139, 7.436, 22.526], [0.726, 9.186, 23.007], [8.642, 0.436, 24.111], [7.292, 2.24, 16.204], [9.424, 6.162, 17.467], [5.57, 1.591, 15.001], [4.377, 8.579, 14.424], [1.131, 7.246, 18.89], [1.201, 0.6, 18.863], [10.184, 5.918, 19.135], [9.25, 8.846, 12.287], [6.273, 7.829, 15.576], [6.095, 2.098, 20.853], [7.641, 7.003, 16.534], [0.588, 8.087, 15.495], [7.299, 5.297, 16.201], [9.287, 4.718, 14.088], [5.02, 8.931, 18.642], [3.082, 3.792, 13.695], [5.882, 0.169, 13.193], [8.929, 3.625, 15.813], [8.845, 7.64, 15.113], [9.253, 9.267, 17.276], [0.222, 10.06, 14.526], [4.276, 1.931, 16.794], [0.429, 4.065, 19.008], [7.757, 9.105, 13.726], [1.458, 6.226, 16.388]]}, "run_times": ["melt and quench of 2 cells with the learned potential PET-MAD, 64 runs (169 atoms): 2,095 to 5,695 s each on 4 vCPUs (AMD EPYC, Intel Xeon).", "r²SCAN relaxation, 127 runs (169 atoms): 546 to 6,864 s each on 16 vCPUs (AMD EPYC, Intel Xeon).", "HSE06 single point, 4 runs (169 atoms): 672 to 1,962 s each on 16 vCPUs (AMD EPYC, Intel Xeon).", "r²SCAN relaxation, with no result as it passed its time limit: 21,604 s on 16 vCPUs (Intel Xeon)."]}